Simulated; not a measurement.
{"property": "migration barrier of a dopant or an impurity", "host": "GeO2", "host_structure": "rutile", "guest": "Cu", "defect": "interstitial Cu", "charge": 1, "unpaired_electrons": 0, "choice_of_charge": "A rough first look in r²SCAN tried the charges +2, +1 and 0, and set aside 0, for which it had no lowest form that held its carriers. This one was taken as the lowest of the rest over part of the gap. It needn't be the stable one at a given Fermi level.", "definition": "The highest point of the lowest path that was found on which the guest can travel without end in at least one direction, counted from the defect's lowest form (a form is a relaxed local minimum), at a fixed charge and spin. As for diffusion in equilibrium, the path needn't pass through that form, though a guest that starts there has to get out of it first. The guest may take a host atom's site while that atom stays beside it (within 3.3 Å for the lowest form, unless the path has a lower one, and about 4.7 Å on the way, or 0.3 Å more in the larger cell). It leaves out the energy to form the defect, and any trapping at others.", "method": "Plane-wave PAW DFT in our DFT code, on the host's r²SCAN lattice, with the supercell fixed and all atoms free. Forms were relaxed from many starts and joined by climbing-image elastic bands, in r²SCAN at 420 eV, in 96 sites with one mean-value k-point. The search then went on from its low forms and hops in 288 sites with one mean-value k-point. In all it took 54 relaxations and 41 bands in r²SCAN. r²SCAN's barrier is from single points on the deciding structures, at 520 eV with 2×2×2 k-points. HSE06's adds to each of those the change from r²SCAN to HSE06 in the 96-site cell, where both relaxed the forms and the bands. HSE06 had no search of its own. The barrier has no spin polarisation. Single points at 420 eV, with the searches' k-points, then tested the lowest form and the highest saddle against r²SCAN's triplet and, if that lay under 2.5 eV above, against a start with opposite spins. Warnings about magnetism can come from those. A charged cell has a uniform background, and no correction, which would nearly cancel in a barrier. There is no zero-point, thermal, spin–orbit or added dispersion term.", "known_errors": "Against measured barriers of interstitials, r²SCAN missed 13 in covalent semiconductors, mostly silicon, by 0.11 eV on average (at worst 0.75 too low); 5 of H, Li and He in TiO₂, SnO₂ and In₂O₃ by 0.42 eV on average (at worst 1.15 too low); and 10 loosely measured ones, most in nitrides, by 0.43 eV on average (at worst 1.15 too low). HSE06 did about as well. None was of a halogen or in HfO₂, ZrO₂ or Al₂O₃, and a measured barrier can include trapping or be along a harder direction. The search can miss a lower form or path. A second one, with other random starts and twice the effort, moved 3 of 97 barriers by over 0.1 eV. VASP, on the same structures, came within 0.02 eV of 18 r²SCAN barriers of closed-shell defects in hosts with a gap, on average, and 0.11 at worst.", "migration_barrier_eV": {"r2SCAN": 0.1, "HSE06": 0.11}, "r2SCAN_barrier_is_for_travel": "along [0 0 1]", "directions": {"about": "These are r²SCAN's as relaxed, and those by extent count from form A. Directions and planes are in the conventional cell, and stand for their equivalents, which together may span more dimensions than one path does. All but the lowest had a lighter search, and so are upper bounds.", "r2SCAN_barriers_by_extent_of_travel_eV": {"along [0 0 1]": 0.1, "in all three dimensions": 1.46}}, "path": {"about": "Structures and energies here are r²SCAN's as relaxed, before the final single points, and energies count from form A. A letter stands for all of a form's copies by symmetry, and a hop may be taken either way. Up to five of the lowest forms are listed, with those on the path. Other atoms than those named may lie well off their sites.", "forms": {"A": {"r2SCAN_energy_eV": 0.0, "is": "Cu between the sites. Nearest to the guest are 4 O at 1.83 to 2.06 Å and 1 Ge at 2.22 Å."}}, "hops": [{"hop": 1, "between": ["A", "A"], "largest_moves": "Cu by 1.1 Å", "r2SCAN_energies_along_it_eV": [0.0, 0.05, 0.1, 0.05, 0.0], "is_the_highest": true}, {"hop": 2, "between": ["A", "A"], "largest_moves": "Cu by 0.6 Å", "r2SCAN_energies_along_it_eV": [0.0, 0.06, 0.07, 0.03, 0.0]}], "a_sequence_of_hops_that_repeats": [1, 2], "at_the_highest_saddle": "Nearest to the guest are 2 O at 1.81 to 1.90 Å and 2 O at 2.16 Å."}, "r2SCAN_as_relaxed_by_sites_in_the_supercell_eV": {"96": 0.1, "288": 0.1, "96, for the larger cell's form and saddle": 0.1}, "structures": {"about": "The cells are the host's r²SCAN ones. The atoms are those within 4.5 Å of the guest, in Å from it, as r²SCAN relaxed them. The saddle needn't lie beside the lowest form.", "space_group": "P4_2/mnm (136)", "conventional_cell_ang": [[4.41, 0.0, 0.0], [0.0, 4.41, 0.0], [0.0, 0.0, 2.87]], "supercell_ang": [[8.821, 8.821, 8.609], [8.821, -8.821, -8.609], [-8.821, 8.821, -8.609]], "lowest_form": ["Cu 0.00 0.00 0.00", "O -1.62 0.62 0.59", "O 1.14 1.15 -1.01", "O 1.49 -1.21 0.54", "O -0.82 -1.69 -0.86", "Ge 0.13 2.14 0.60", "O 0.95 1.08 2.00", "Ge -2.37 -0.31 -0.89", "Ge 2.43 -0.32 -0.93", "O -1.32 0.54 -2.27", "O -0.81 -1.66 1.96", "Ge 0.03 -2.65 0.57", "O 1.43 -1.16 -2.30", "O -0.77 2.76 -0.88", "Ge 0.08 1.91 -2.34", "Ge -2.26 -0.34 2.01", "Ge 2.31 -0.32 2.00", "O 3.16 0.54 0.55", "O -3.09 -1.23 0.55", "Ge 0.06 -2.52 -2.31", "O -0.80 2.78 2.01", "O 0.91 -3.39 -0.88", "O 1.46 3.32 0.56", "O -1.32 0.54 3.40", "O -3.61 1.04 -0.90", "O 1.40 -1.16 3.41", "Ge 0.05 1.88 3.44", "O 0.91 1.03 -3.76", "O -3.04 -1.18 -2.33", "O 3.21 0.51 -2.37", "O 0.91 -3.39 2.00", "O 3.66 -1.69 -0.89", "O -1.33 -3.90 0.55", "O -0.80 -1.65 -3.73", "Ge 0.04 -2.50 3.42", "O -3.59 1.02 2.01", "O 1.41 3.29 -2.33", "Ge -2.14 -0.30 -3.74", "Ge 2.27 -0.32 -3.76", "O -3.02 3.23 0.55", "O 3.63 -1.67 1.99"], "highest_saddle": ["Cu 0.00 0.00 0.00", "O -0.77 1.64 0.00", "O 1.11 -1.54 0.00", "O -1.22 -1.01 1.47", "O -1.22 -1.01 -1.47", "Ge -2.26 -0.15 0.00", "O 1.58 0.83 -1.41", "O 1.58 0.83 1.41", "Ge 2.58 0.00 0.00", "Ge 0.20 2.31 1.45", "Ge 0.20 2.31 -1.45", "Ge 0.20 -2.38 1.46", "Ge 0.20 -2.38 -1.46", "O -0.65 1.32 2.83", "O -0.65 1.32 -2.83", "O -0.67 -3.16 0.00", "O 1.11 3.09 0.00", "O -2.88 0.79 -1.44", "O -2.88 0.79 1.44", "O 1.04 -1.41 2.84", "O 1.04 -1.41 -2.84", "Ge -2.00 -0.06 2.87", "Ge -2.00 -0.06 -2.87", "O 3.28 -0.90 1.44", "O 3.28 -0.90 -1.44", "Ge 2.40 -0.04 2.86", "Ge 2.40 -0.04 -2.86", "O -3.44 -1.47 0.00", "O 3.81 1.35 0.00", "O -1.14 3.61 1.45", "O -1.14 3.61 -1.45", "O 1.56 -3.65 -1.44", "O 1.56 -3.65 1.44", "O 1.07 3.04 2.88", "O 1.07 3.04 -2.88", "O -0.65 -3.16 2.89", "O -0.65 -3.16 -2.89"]}, "warnings_in_any_run_including_those_set_aside": {"cutoff_below_recommended": "The cutoff of 420 eV is below the recommended 500 eV.", "changed_orbitals": "An atom's p, d or f electrons moved to other orbitals or atoms between two SCF runs.", "neb_electronic_states": "The barrier may be based on energies from two different electronic states.", "barrier_in_doubt": "The path is highest at an end point, so it has no barrier, to the accuracy of force_tolerance.", "lost_moment": "An atom or the cell lost its initial magnetic moment."}, "run_times": ["a first look at one charge, with several r²SCAN relaxations side by side, in our DFT code (97 atoms): 362 s on 16 vCPUs (AMD EPYC).", "a stretch of the search, which is many r²SCAN relaxations and elastic bands, in our DFT code, 2 runs (97 to 289 atoms): 3,487 to 3,697 s each on 16 vCPUs (AMD EPYC).", "r²SCAN single point, in our DFT code, 2 runs (97 atoms): 18 to 21 s each on 16 vCPUs (AMD EPYC).", "r²SCAN single point, at the higher cutoff and on the finer mesh, in our DFT code, 3 runs (289 atoms): 405 to 516 s each on 16 vCPUs (AMD EPYC).", "relaxations in r²SCAN and then in HSE06, in our DFT code (97 atoms): 110 s on 16 vCPUs (AMD EPYC).", "elastic bands in r²SCAN and then in HSE06, with their ends' relaxations, in our DFT code, 2 runs (97 atoms): 342 to 422 s each on 16 vCPUs (AMD EPYC).", "HSE06 single point, in our DFT code (97 atoms): 88 s on 16 vCPUs (AMD EPYC).", "r²SCAN single points that test a closed shell against spin-polarised states, in our DFT code (289 atoms): 851 s on 16 vCPUs (AMD EPYC).", "r²SCAN and HSE06 single points that test a closed shell against spin-polarised states, in our DFT code, 2 runs (97 atoms): 219 to 350 s each on 16 vCPUs (AMD EPYC)."]}